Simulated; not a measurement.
{"formula": "Ac2ScMoO6", "space_group": "P2_1/c", "property": "orbital make-up of the electronic states", "method": {"name": "r²SCAN+U (U = 2.7 eV on Mo), with Löwdin's projections of the states", "program": "our DFT code", "known_error": "In our tests on eleven compounds of Cr to Ni, VASP's U, which acts on other orbitals than our DFT code's, gave the d states 1 to 9 points more of the valence edge, in one made the lowest empty state another band's, and moved the d states' centre up by up to 0.4 eV and the anion's p down by up to 0.6 in the five where those were compared, while another choice of orbitals often changes a share by 10 to 60% of itself."}, "notes": ["Our DFT code projects the states on free atoms' orbitals, made orthogonal by Löwdin's method, and our own script averages over energy, so counts and shares are approximate.", "A shell's centre is the mean energy of the middle 80% of its filled states, over all its element's atoms, and its marks are the means around their 10% and 90% points. Its count includes its share of the bonds, so a formally empty shell has one too.", "What a shell has below the lowest energy that is counted, as in the 2s bands of N, O and F, is left out, so its count can be short.", "Energies are from the valence-band top, and states are counted down to −12 eV. A shell may have gaps between its marks, so its centre is a mean and needn't be a level. Weight in a distant band can pull a mark far out, and the centre too.", "The U lowers the filled states of the shell that it acts on and raises the empty ones, so these figures depend on its size.", "The shares of the highest filled and the lowest empty state are means over any states that are degenerate with them. Those within 0.3 eV can differ, since a flatter band nearby can outweigh that state.", "The rest of the states lies in shells that aren't named, such as most elements' outer s, or in no orbital, as between the atoms. Most metals' empty p shells aren't projected on, so their neighbours' counts and shares take in part of that weight.", "The d shells of Sc and Ac are wide enough to take in part of the neighbours' states, so their weight in the filled states can be too high.", "The f shell of Ac is empty in the free atom, so its count is mixed in from other states, and its weight in the filled states depends much on the projection.", "r²SCAN puts the empty f levels of Ac too low, so their share of the lowest empty states can be too high.", "The values leave out spin–orbit coupling.", "The remaining notes are on the crystal's structure and ground state.", "The gap in r²SCAN+U may be too narrow, but a U on Mo or W can also open a gap in a crystal that is really a metal.", "r²SCAN+U can choose the wrong magnetic order, or give one to a crystal that really has none."], "values": {"filled_shells": {"Sc 3d": {"electrons_per_atom": 1.2, "centre_eV": -4.0, "lower_mark_eV": -5.1, "upper_mark_eV": -2.1}, "Ac 6d": {"electrons_per_atom": 1.1, "centre_eV": -3.95, "lower_mark_eV": -5.3, "upper_mark_eV": -2.3}, "Ac 5f": {"electrons_per_atom": 0.4, "centre_eV": -3.41, "lower_mark_eV": -5.1, "upper_mark_eV": -1.9}, "Mo 4d": {"electrons_per_atom": 4.0, "centre_eV": -2.78, "lower_mark_eV": -5.3, "upper_mark_eV": -0.2}, "O 2p": {"electrons_per_atom": 4.8, "centre_eV": -3.48, "lower_mark_eV": -5.0, "upper_mark_eV": -2.1}}, "shares_within_0.3_eV_of_the_valence_band_top_percent": {"Mo 4d": 55, "O 2p": 37, "Ac 6d": 3, "Sc 3d": 2, "Ac 5f": 1, "the rest": 2}, "shares_within_0.3_eV_of_the_conduction_band_bottom_percent": {"Mo 4d": 41, "Sc 3d": 38, "Ac 6d": 9, "Ac 5f": 6, "O 2p": 5, "the rest": 1}, "shares_of_the_highest_filled_state_percent": {"Mo 4d": 54, "O 2p": 40, "Ac 6d": 2, "Ac 5f": 1, "Sc 3d": 1, "the rest": 1}, "shares_of_the_lowest_empty_state_percent": {"Mo 4d": 43, "Sc 3d": 41, "Ac 6d": 8, "Ac 5f": 6, "O 2p": 2, "the rest": 1}}, "structure": {"cell": {"a": 5.816, "b": 5.851, "c": 10.067, "beta": 125.18}, "sites": [["Sc", "2a", 0, 0, 0], ["Ac", "4e", 0.243, 0.0342, 0.7502], ["Mo", "2d", 0.5, 0, 0.5], ["O", "4e", 0.1673, 0.2149, 0.4562], ["O", "4e", 0.2428, 0.7114, 0.458], ["O", "4e", 0.3276, 0.0218, 0.2478]], "relaxed_in": "r²SCAN+U (U = 2.7 eV on Mo)", "starting_structure": "a calculated one from the Alexandria database"}, "ground_state": {"method": "r²SCAN+U", "program": "our DFT code", "energy_above_hull_meV_per_atom": 0, "magnetic_order": "antiferromagnetic"}, "run_times": {"this_property": ["Our DFT code, r²SCAN+U single point with density of states (20 atoms, 75 k-points, 700-point k-mesh for the density of states, spin-polarised): 5.4 min on 16 vCPUs (Intel Xeon)."]}}